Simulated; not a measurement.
{"case": "Zn in place of Al or In at the interface of In₀.₅Al₀.₅As on InP(001)", "method": "The results below are calculated by density functional theory, and not measured. Each follows the name of its functional. The learned potential PET-MAD relaxed 101 starting structures. From its lowest and displacements of the best, r²SCAN in our DFT code (PAW, 500 eV, Gaussian smearing of 0.1 eV) relaxed 22 to 0.02 eV/Å on a shifted 3×3 k-mesh, and gave the listed sites' values on 7×7. The cell keeps the clean superlattice's size. HSE06, also in our DFT code, ran on the whole cell at r²SCAN's structures. Its value is its difference from r²SCAN on 2×2, added to r²SCAN's. Taking that on 2×2 with another shift instead moves the energies and shifts that are given by up to 0.01 eV. For 2 of HSE06's sites our DFT code warned that a state with a gap or unpaired electrons might lie lower, which wasn't pursued. Band edges are the bulk crystal's in the same functional, placed in the cell by the potential at its atoms. For the lower density, only each region's lowest site, and any undistorted rival of a distorted one, were relaxed again by r²SCAN in a wider cell, with spin where they had it and values on 4×4. The meshes leave a change of under about 0.03 eV between the densities unresolved. A site has spin only where a moment is given. Nothing has spin–orbit coupling.", "check_against_measurements": "Eight partition energies, of B, P and As between Si or Ge and SiGe and of Be and Zn at junctions on GaAs and InP, were compared with values worked out from measured concentrations, after scaling to the measured alloy where that differed. r²SCAN had the preferred side right in all eight and missed them by 0.05 eV (root mean square), and HSE06 by 0.07 eV, against 0.12 eV for guessing no preference. Arsenic was tested only against Ge, and the values on Si are means over two ordered alloys, of which that with 25% Ge gave P no preference. No measurement tested the segregation energies to the interface itself, the shifts, the offsets, any interstitial, any other dopant or host, or any other sort of junction.", "numerical_checks": "In 13 cases at such junctions, r²SCAN single points in VASP came within 0.02 eV of our DFT code's for one segregation energy each and any shift, and a finer k-mesh moved those by up to 0.02 eV. A longer search found no lower site for that energy. In eight more, with Li, Na, Cu, Br, Tl, Pb, Sc and Cd, r²SCAN in VASP came within 0.03 eV.", "limits": "This is one ordered interface at 0 K, with one dopant atom in each cell. It has no steps, dislocations, vacancies, clusters or second phases, which can dominate a real sample, and nothing tests whether so much of the dopant would dissolve.", "interface": "Calculated figures here are r²SCAN's, unless another method is named. The cell is a coherent (001) superlattice of 28 Å of InP and 31 Å of In₀.₅Al₀.₅As, in the zinc-blende structure, at r²SCAN's lattice constant of InP (a = 5.907 Å). The In₀.₅Al₀.₅As is stretched by 0.4% in the plane. The In₀.₅Al₀.₅As is an ordered stand-in for the random alloy, in which every As has two In and two Al neighbours. Its cations have the CuAu order, along an axis in the interface's plane. At both interfaces the InP ends in In, which bonds to As. The atoms and the period were relaxed in r²SCAN from the ideal lattice's sites. No intermixed or stepped interface was tried, and there are no dislocations.", "definitions": "The segregation energy is that of the cell with Zn on the lowest site found at the interface, less that with it on the lowest found in one side's interior, both in place of Al or In. It is negative where the dopant prefers the interface, which reaches from about 4.0 Å under the boundary to 3.0 Å over it. The boundary is the height at which InP, below, meets In₀.₅Al₀.₅As. The energies in sites count from that lowest site at the interface. Every cell is neutral and has one dopant, so in an interior too the dopants form a sheet. Its carriers can pass to the other side, 1 to 2 nm away, so that reference isn't a bulk crystal's at a set Fermi level. The shift is the rise that the dopant gives to the bands of In₀.₅Al₀.₅As against those of InP, from the electrostatic potential at each side's deep atoms, followed along its slope to the boundary. Only one of the cell's two interfaces is doped. An offset is the edge of In₀.₅Al₀.₅As less that of InP. Sites that replace different atoms are compared at the chemical potentials that the crystals InP, InAs and AlAs set. It wasn't tried in place of P or As or as an interstitial, where it may lie lower.", "dopant_density_in_1e14_per_cm2": 1.43, "segregation_energy_eV": {"from the interior of InP": {"r2SCAN": -0.08, "HSE06": -0.14}, "from the interior of In₀.₅Al₀.₅As": {"r2SCAN": -0.01, "HSE06": -0.01}}, "band_offset_shift_eV": {"r2SCAN": null, "HSE06": null}, "lowest_site_at_the_interface": {"relaxed_in": "r2SCAN", "place": "the second atomic layer of In₀.₅Al₀.₅As", "sort": "in place of Al", "height_over_the_boundary_A": 2.3, "neighbours": "4 As at 2.45 to 2.46 Å", "replaces_atom": 83}, "partition_energy_eV": {"inside In₀.₅Al₀.₅As less inside InP": {"r2SCAN": -0.07, "HSE06": -0.14}}, "band_offsets_eV": {"r2SCAN": {"clean": {"valence": 0.15, "conduction": 0.27}}, "HSE06": {"clean": {"valence": 0.19, "conduction": 0.25}}}, "at_a_lower_density_in_r2SCAN": {"dopant_density_in_1e14_per_cm2": 0.72, "segregation_energy_eV": {"from the interior of InP": -0.03, "from the interior of In₀.₅Al₀.₅As": 0.0}, "band_offset_shift_eV": null, "neighbours_at_the_interface": "4 As at 2.46 to 2.47 Å"}, "sites": [{"relaxed_in": "r2SCAN", "place": "the interior of InP", "sort": "in place of In", "height_over_the_boundary_A": -15.6, "neighbours": "4 P at 2.40 to 2.41 Å", "replaces_atom": 33, "counts_as_the_interface": false, "energy_eV": {"r2SCAN": 0.08, "HSE06": 0.14}}, {"relaxed_in": "r2SCAN", "place": "the seventh atomic layer of InP", "sort": "in place of In", "height_over_the_boundary_A": -9.7, "neighbours": "4 P at 2.40 to 2.41 Å", "replaces_atom": 49, "counts_as_the_interface": false, "energy_eV": {"r2SCAN": 0.08}}, {"relaxed_in": "r2SCAN", "place": "the third atomic layer of InP", "sort": "in place of In", "height_over_the_boundary_A": -3.8, "neighbours": "4 P at 2.40 to 2.41 Å", "replaces_atom": 65, "counts_as_the_interface": true, "energy_eV": {"r2SCAN": 0.03}, "band_offset_shift_eV": {"r2SCAN": null}}, {"relaxed_in": "r2SCAN", "place": "the first atomic layer of InP", "sort": "in place of In", "height_over_the_boundary_A": -0.9, "neighbours": "2 P at 2.38 to 2.39 Å and 2 As at 2.48 to 2.49 Å", "replaces_atom": 73, "counts_as_the_interface": true, "energy_eV": {"r2SCAN": 0.0, "HSE06": 0.04}, "band_offset_shift_eV": {"r2SCAN": null, "HSE06": null}}, {"relaxed_in": "r2SCAN", "place": "the first atomic layer of InP", "sort": "in place of In", "height_over_the_boundary_A": -0.8, "neighbours": "2 P at 2.39 Å and 2 As at 2.49 to 2.50 Å", "replaces_atom": 75, "counts_as_the_interface": true, "energy_eV": {"r2SCAN": 0.03}, "band_offset_shift_eV": {"r2SCAN": null}}, {"relaxed_in": "r2SCAN", "place": "the second atomic layer of In₀.₅Al₀.₅As", "sort": "in place of Al", "height_over_the_boundary_A": 2.3, "neighbours": "4 As at 2.45 to 2.46 Å", "replaces_atom": 83, "counts_as_the_interface": true, "energy_eV": {"r2SCAN": 0.0, "HSE06": 0.0}, "band_offset_shift_eV": {"r2SCAN": null, "HSE06": null}}, {"relaxed_in": "r2SCAN", "place": "the interior of In₀.₅Al₀.₅As", "sort": "in place of Al", "height_over_the_boundary_A": 14.0, "neighbours": "4 As at 2.47 Å", "replaces_atom": 115, "counts_as_the_interface": false, "energy_eV": {"r2SCAN": 0.01, "HSE06": 0.01}}, {"relaxed_in": "r2SCAN", "place": "the interior of In₀.₅Al₀.₅As", "sort": "in place of In", "height_over_the_boundary_A": 14.0, "neighbours": "4 As at 2.48 Å", "replaces_atom": 113, "counts_as_the_interface": false, "energy_eV": {"r2SCAN": 0.06}}], "change_in_an_electrons_potential_energy": {"about": "In r²SCAN, with the dopant on that lowest site: the median over the other atoms in slices of 4 Å, against the deep atoms of InP.", "height_over_the_boundary_A": [-26, -22, -19, -14, -10, -6, -2, 2, 6, 10, 14, 18, 22, 26, 29], "eV": [-0.03, -0.03, -0.01, 0.0, 0.02, 0.05, 0.1, 0.17, 0.11, 0.02, -0.02, -0.04, -0.05, -0.05, -0.04]}, "why_null": ["For r²SCAN's shift, HSE06's shift, the lower density's shift and a shift in sites: the doped cell has a partly filled band or bent bands, so that the shift depends on where it's read."], "structures": {"about": "Cartesian positions in Å, both relaxed in r²SCAN. The doped one has the lowest site at the interface, and began from PET-MAD's relaxed structure. Atoms count from 1.", "cell": [[8.3534, 0.0, 0.0], [0.0, 8.3534, 0.0], [0.0, 0.0, 59.0332]], "boundary_z": 28.12, "clean": ["In 0.000 0.000 0.766", "In 4.176 4.177 0.767", "In 4.176 0.000 0.718", "In 0.000 4.177 0.719", "P 2.099 0.019 2.221", "P 6.276 4.196 2.221", "P 6.253 -0.020 2.221", "P 2.077 4.157 2.221", "In 2.088 2.088 3.719", "In 6.265 6.265 3.718", "In 2.088 6.265 3.680", "In 6.264 2.088 3.680", "P 4.185 2.090 5.176", "P 0.009 6.267 5.176", "P 4.167 6.262 5.176", "P -0.010 2.085 5.176", "In 0.000 -0.001 6.655", "In 4.176 4.176 6.655", "In 4.176 -0.001 6.650", "In 0.000 4.176 6.650", "P 2.089 0.001 8.129", "P 6.266 4.178 8.129", "P 6.264 -0.003 8.129", "P 2.087 4.174 8.129", "In 2.088 2.087 9.608", "In 6.265 6.264 9.608", "In 2.088 6.264 9.604", "In 6.265 2.088 9.604", "P 4.177 2.088 11.083", "P 0.001 6.264 11.083", "P 4.176 6.264 11.083", "P -0.001 2.087 11.083", "In 0.000 -0.001 12.560", "In 4.176 4.176 12.560", "In 4.176 -0.001 12.559", "In 0.000 4.176 12.560", "P 2.088 -0.001 14.036", "P 6.265 4.176 14.036", "P 6.265 -0.001 14.036", "P 2.088 4.176 14.036", "In 2.088 2.087 15.513", "In 6.265 6.264 15.513", "In 2.088 6.264 15.513", "In 6.265 2.087 15.513", "P 4.176 2.086 16.990", "P -0.001 6.263 16.990", "P 4.177 6.265 16.990", "P 0.000 2.088 16.990", "In 0.000 -0.001 18.464", "In 4.176 4.176 18.464", "In 4.176 -0.001 18.468", "In 0.000 4.176 18.468", "P 2.086 -0.002 19.943", "P 6.263 4.175 19.943", "P 6.267 0.000 19.943", "P 2.090 4.177 19.943", "In 2.088 2.088 21.418", "In 6.264 6.264 21.417", "In 2.088 6.264 21.422", "In 6.265 2.088 21.422", "P 4.174 2.079 22.897", "P -0.003 6.255 22.897", "P 4.179 6.274 22.897", "P 0.002 2.097 22.897", "In -0.001 0.000 24.354", "In 4.176 4.176 24.354", "In 4.176 0.000 24.392", "In -0.001 4.176 24.392", "P 2.068 -0.012 25.852", "P 6.245 4.165 25.852", "P 6.284 0.011 25.852", "P 2.107 4.188 25.852", "In 2.088 2.088 27.306", "In 6.265 6.265 27.306", "In 2.088 6.265 27.354", "In 6.265 2.089 27.354", "As 4.153 1.977 28.913", "As -0.024 6.154 28.913", "As 4.200 6.378 28.913", "As 0.023 2.201 28.913", "In -0.002 0.001 30.344", "In 4.175 4.177 30.344", "Al 4.175 0.001 30.388", "Al -0.001 4.178 30.387", "As 2.166 -0.110 31.831", "As 6.343 4.067 31.831", "As 6.185 0.112 31.831", "As 2.008 4.288 31.831", "In 2.087 2.089 33.275", "In 6.264 6.266 33.275", "Al 2.087 6.266 33.315", "Al 6.264 2.090 33.315", "As 4.255 1.998 34.761", "As 0.078 6.175 34.761", "As 4.096 6.358 34.762", "As -0.080 2.182 34.761", "In -0.001 0.002 36.224", "In 4.175 4.178 36.224", "Al 4.176 0.001 36.229", "Al -0.001 4.178 36.229", "As 2.175 -0.090 37.692", "As 6.352 4.086 37.692", "As 6.176 0.093 37.692", "As 1.999 4.270 37.692", "In 2.087 2.089 39.155", "In 6.264 6.266 39.155", "Al 2.087 6.266 39.159", "Al 6.264 2.089 39.159", "As 4.264 2.000 40.622", "As 0.087 6.177 40.622", "As 4.087 6.356 40.622", "As -0.089 2.179 40.622", "In -0.001 0.001 42.087", "In 4.175 4.178 42.088", "Al 4.176 0.002 42.088", "Al -0.001 4.178 42.088", "As 2.177 -0.088 43.553", "As 6.353 4.088 43.553", "As 6.175 0.091 43.553", "As 1.998 4.267 43.553", "In 2.087 2.090 45.018", "In 6.264 6.266 45.018", "Al 2.087 6.266 45.018", "Al 6.264 2.089 45.018", "As 4.265 2.001 46.483", "As 0.089 6.177 46.483", "As 4.086 6.354 46.484", "As -0.090 2.177 46.484", "In -0.001 0.000 47.951", "In 4.176 4.177 47.951", "Al 4.176 0.001 47.947", "Al -0.001 4.177 47.947", "As 2.179 -0.087 49.414", "As 6.356 4.089 49.414", "As 6.173 0.089 49.414", "As 1.996 4.266 49.414", "In 2.088 2.089 50.882", "In 6.264 6.266 50.881", "Al 2.088 6.266 50.877", "Al 6.264 2.089 50.877", "As 4.268 2.009 52.344", "As 0.091 6.186 52.344", "As 4.085 6.345 52.344", "As -0.092 2.168 52.344", "In 0.000 0.000 53.831", "In 4.176 4.177 53.831", "Al 4.176 0.000 53.791", "Al -0.001 4.177 53.791", "As 2.198 -0.079 55.275", "As 6.375 4.098 55.275", "As 6.154 0.079 55.275", "As 1.977 4.256 55.275", "In 2.088 2.089 56.762", "In 6.265 6.265 56.762", "Al 2.088 6.265 56.719", "Al 6.265 2.088 56.719", "As 4.288 2.112 58.193", "As 0.112 6.289 58.193", "As 4.064 6.241 58.193", "As -0.112 2.065 58.193"], "doped": ["In -0.006 -0.033 0.782", "In 4.171 4.144 0.782", "In 4.171 -0.033 0.734", "In -0.006 4.144 0.734", "P 2.094 -0.013 2.236", "P 6.271 4.164 2.236", "P 6.248 -0.052 2.236", "P 2.071 4.125 2.236", "In 2.083 2.056 3.735", "In 6.259 6.233 3.735", "In 2.083 6.232 3.697", "In 6.259 2.056 3.697", "P 4.180 2.059 5.192", "P 0.004 6.235 5.192", "P 4.162 6.230 5.192", "P -0.015 2.054 5.192", "In -0.006 -0.032 6.673", "In 4.171 4.144 6.673", "In 4.171 -0.032 6.668", "In -0.006 4.144 6.668", "P 2.084 -0.030 8.147", "P 6.260 4.147 8.147", "P 6.258 -0.034 8.147", "P 2.081 4.142 8.147", "In 2.083 2.056 9.627", "In 6.259 6.233 9.627", "In 2.083 6.233 9.623", "In 6.259 2.056 9.623", "P 4.172 2.056 11.101", "P -0.005 6.233 11.101", "P 4.170 6.233 11.101", "P -0.007 2.056 11.101", "In -0.006 -0.032 12.580", "In 4.171 4.145 12.579", "In 4.171 -0.032 12.580", "In -0.006 4.145 12.579", "P 2.082 -0.032 14.056", "P 6.259 4.145 14.055", "P 6.259 -0.032 14.056", "P 2.082 4.145 14.055", "In 2.082 2.057 15.534", "In 6.259 6.233 15.534", "In 2.082 6.233 15.534", "In 6.260 2.057 15.534", "P 4.171 2.057 17.009", "P -0.006 6.232 17.010", "P 4.171 6.233 17.009", "P -0.006 2.058 17.010", "In -0.006 -0.032 18.487", "In 4.171 4.145 18.488", "In 4.171 -0.032 18.487", "In -0.006 4.145 18.493", "P 2.082 -0.033 19.961", "P 6.256 4.144 19.965", "P 6.259 -0.031 19.961", "P 2.085 4.146 19.965", "In 2.085 2.055 21.442", "In 6.257 6.236 21.442", "In 2.085 6.235 21.446", "In 6.256 2.055 21.446", "P 4.169 2.046 22.920", "P -0.008 6.231 22.912", "P 4.173 6.245 22.921", "P -0.004 2.060 22.912", "In -0.006 -0.031 24.387", "In 4.171 4.145 24.384", "In 4.171 -0.031 24.428", "In -0.006 4.146 24.400", "P 2.061 -0.041 25.882", "P 6.251 4.134 25.861", "P 6.280 -0.022 25.882", "P 2.090 4.156 25.862", "In 2.102 2.067 27.339", "In 6.238 6.223 27.339", "In 2.100 6.223 27.383", "In 6.242 2.067 27.383", "As 4.151 1.926 28.939", "As -0.030 6.134 28.937", "As 4.190 6.365 28.940", "As 0.017 2.157 28.938", "In -0.007 -0.032 30.407", "In 4.170 4.145 30.306", "Zn 4.170 -0.031 30.418", "Al -0.007 4.146 30.403", "As 2.170 -0.154 31.853", "As 6.326 4.040 31.841", "As 6.169 0.089 31.855", "As 2.014 4.249 31.841", "In 2.077 2.037 33.265", "In 6.265 6.252 33.266", "Al 2.070 6.237 33.317", "Al 6.273 2.052 33.318", "As 4.251 1.966 34.763", "As 0.069 6.129 34.781", "As 4.091 6.325 34.763", "As -0.080 2.160 34.782", "In -0.006 -0.032 36.215", "In 4.171 4.145 36.215", "Al 4.171 -0.032 36.223", "Al -0.006 4.145 36.246", "As 2.170 -0.124 37.693", "As 6.341 4.051 37.702", "As 6.171 0.060 37.693", "As 2.001 4.238 37.703", "In 2.084 2.054 39.154", "In 6.257 6.235 39.154", "Al 2.083 6.236 39.162", "Al 6.258 2.053 39.162", "As 4.258 1.964 40.629", "As 0.080 6.143 40.626", "As 4.082 6.324 40.629", "As -0.093 2.145 40.626", "In -0.006 -0.032 42.091", "In 4.170 4.144 42.091", "Al 4.170 -0.033 42.095", "Al -0.006 4.144 42.092", "As 2.170 -0.122 43.560", "As 6.348 4.054 43.558", "As 6.170 0.057 43.560", "As 1.993 4.234 43.558", "In 2.082 2.056 45.025", "In 6.259 6.232 45.025", "Al 2.081 6.232 45.026", "Al 6.259 2.056 45.026", "As 4.259 1.968 46.491", "As 0.083 6.144 46.492", "As 4.081 6.320 46.491", "As -0.096 2.144 46.492", "In -0.007 -0.033 47.960", "In 4.170 4.144 47.960", "Al 4.170 -0.033 47.956", "Al -0.007 4.144 47.956", "As 2.173 -0.121 49.423", "As 6.350 4.056 49.424", "As 6.167 0.055 49.423", "As 1.990 4.232 49.424", "In 2.082 2.055 50.893", "In 6.258 6.232 50.893", "Al 2.082 6.232 50.887", "Al 6.258 2.055 50.887", "As 4.262 1.976 52.356", "As 0.085 6.153 52.355", "As 4.078 6.311 52.356", "As -0.098 2.134 52.355", "In -0.006 -0.033 53.844", "In 4.170 4.144 53.844", "Al 4.170 -0.033 53.803", "Al -0.006 4.144 53.802", "As 2.193 -0.111 55.288", "As 6.369 4.066 55.287", "As 6.148 0.045 55.287", "As 1.971 4.222 55.287", "In 2.082 2.056 56.776", "In 6.259 6.232 56.777", "Al 2.082 6.232 56.732", "Al 6.259 2.055 56.732", "As 4.283 2.080 58.207", "As 0.106 6.256 58.207", "As 4.058 6.208 58.207", "As -0.119 2.032 58.207"]}, "run_times": ["r²SCAN relaxation in our DFT code, 23 runs (160 atoms): 196 to 705 s each on 16 vCPUs (AMD EPYC).", "search of the dopant's sites with the learned potential PET-MAD (160 atoms): 152 s on 16 vCPUs (Intel Xeon).", "r²SCAN single point in our DFT code, 19 runs (2 to 160 atoms): 5 to 469 s each on 16 vCPUs (AMD EPYC).", "r²SCAN single point in our DFT code, 9 runs (160 atoms): 331 to 447 s each on 32 vCPUs (AMD EPYC).", "run in our DFT code that needed a larger machine (160 atoms): 366 s on 16 vCPUs (AMD EPYC).", "r²SCAN single point in our DFT code, 5 runs (160 to 320 atoms): 273 to 967 s each on 60 vCPUs (Intel Xeon).", "HSE06 single point in our DFT code, 10 runs (160 atoms): 152 to 246 s each on 32 vCPUs (AMD EPYC).", "HSE06 single point in our DFT code, 2 runs (2 atoms): 9 to 10 s each on 16 vCPUs (AMD EPYC).", "r²SCAN relaxation in our DFT code, 4 runs (320 atoms): 171 to 458 s each on 32 vCPUs (AMD EPYC).", "r²SCAN band edges of a bulk crystal in our DFT code, 4 runs (2 to 8 atoms): 5 to 17 s each on 16 vCPUs (AMD EPYC).", "HSE06 band edges of a bulk crystal in our DFT code, 2 runs (2 to 8 atoms): 9 to 32 s each on 16 vCPUs (AMD EPYC)."]}